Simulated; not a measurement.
{"formula": "Cs10PdP4S16", "space_group": "P4_2/mmc", "property": "relaxed structure and formation energy", "method": {"name": "r²SCAN+rVV10", "program": "dft"}, "notes": ["A learned potential took the relaxation's first steps, and DFT finished it. No distortion of lower symmetry was looked for, except any that an order of spins or orbitals brings, so the crystal may be unstable against one.", "The hull is built from a list of measured and predicted phases of these elements, in the same method. Most of those were relaxed by a learned potential and then loosely by DFT, which in a few left the potential's cell as it was.", "In our tests the cohesive energies of 22 transition metals missed by 0.4 eV per atom on average, and a compound carries its elements' errors in proportion.", "A label such as Cs1 counts that element's sites, in the structure's order.", "Our list of phases has no other structure of this formula, so none was compared.", "The gap in r²SCAN+rVV10 is typically 20 to 30% too narrow, by our tests."], "caution": "Some of these results are doubtful; see the notes after them.", "structure": {"cell": {"a": 13.364, "c": 11.067}, "sites": [["Cs", "4i", 0, 0.5, 0.2967], ["Cs", "4j", 0.1631, 0, 0], ["Cs", "4m", 0.347, 0.5, 0], ["Cs", "8n", 0.256, 0.256, 0.25], ["Pd", "2c", 0, 0.5, 0], ["P", "4k", 0.2394, 0.5, 0.5], ["P", "4l", 0.2632, 0, 0.5], ["S", "8o", 0, 0.1797, 0.151], ["S", "8p", 0.5, 0.3255, 0.1528], ["S", "8q", 0.116, 0.3688, 0], ["S", "8q", 0.3737, 0.1512, 0]], "relaxed_in": "r²SCAN+rVV10", "before_relaxation": {"source": "a guess, made by putting other elements into another crystal's structure, and relaxing or resizing it with learned potentials", "space_group": "P4_2/mmc", "cell": {"a": 13.542, "c": 11.285}, "sites": [["Cs", "4i", 0, 0.5, 0.2982], ["Cs", "4j", 0.1599, 0, 0], ["Cs", "4m", 0.3495, 0.5, 0], ["Cs", "8n", 0.2573, 0.2573, 0.25], ["Pd", "2c", 0, 0.5, 0], ["P", "4k", 0.2394, 0.5, 0.5], ["P", "4l", 0.2657, 0, 0.5], ["S", "8o", 0, 0.1832, 0.1484], ["S", "8p", 0.5, 0.3247, 0.1496], ["S", "8q", 0.1145, 0.3695, 0], ["S", "8q", 0.3751, 0.1526, 0]]}}, "values": {"formation_energy_eV_per_atom": -1.154, "energy_above_hull_meV_per_atom": 0, "cohesive_energy_eV_per_atom": 3.59, "band_gap_eV": 1.66, "density_g_per_cm3": 3.48, "volume_Å3_per_atom": 31.88, "magnetic_order": "none", "dimensions_of_bonding": 3, "is_polar": false, "nearest_neighbours_Å": {"P–S": 2.01, "Pd–S": 2.34, "Cs–Pd": 3.28, "Cs–S": 3.46}, "neighbours": {"Cs1": "1 Pd at 3.28 Å and 10 S (4 at 3.46, 4 at 4.03 and 2 at 4.39 Å) [2 more S at 4.57 Å]", "Cs2": "8 S (2 at 3.46, 4 at 3.65 and 2 at 3.87 Å)", "Cs3 and Cs4": "8 S at 3.48 to 3.85 Å", "Pd": "4 S at 2.34 Å and 2 Cs at 3.28 Å [PdS₄ square, angles 83 to 97°]", "P1 and P2": "4 S at 2.01 to 2.10 Å", "S1 and S4": "1 P at 2.01 to 2.06 Å and 5 Cs at 3.46 to 3.87 Å", "S2": "1 P at 2.04 Å and 6 Cs (5 at 3.53 to 3.85 and 1 at 4.39 Å)", "S3": "1 P at 2.10 Å, 1 Pd at 2.34 Å (P–S–Pd 91°) and 5 Cs (1 at 3.55, 2 at 3.66 and 2 at 4.03 Å)"}, "shortest_distances_of_other_pairs_Å": {"Cs–P": 3.91}, "lowest_mixture_of_other_formulas": [{"formula": "Cs3PS4", "space_group": "Pnma", "share_of_atoms": 0.516, "formation_energy_eV_per_atom": -1.246, "structure_is_from": "OQMD"}, {"formula": "Cs4PdP2S8", "space_group": "P2_1/c", "share_of_atoms": 0.484, "formation_energy_eV_per_atom": -1.048, "structure_is_by_analogy": true}], "energy_above_that_mixture_meV_per_atom": -4}, "notes_on_the_results": {"notes": ["Through its 4 S, Pd shares edges with 2 P. Through its 4 S, P1 shares no corner. Through its 4 S, P2 shares an edge with 1 Pd. That count leaves out Cs.", "The formation energy is relative to bcc Cs, fcc Pd (ferromagnetic in r²SCAN+rVV10, unlike the real metal; the moments lower that metal by about 10 meV per Pd atom), black P (measured enthalpies usually start from red P or else from white P, which lies higher) and orthorhombic S₈.", "The relaxed crystal is itself among the listed phases, one built by analogy with a form of Cs₁₀PdP₄Se₁₆.", "No moments survive from a start with parallel spins.", "Whether the band gap is direct is left open, since the calculated cell is nearly 2 copies of a smaller one, whose bands it folds together."], "on_the_method": {"known_error": "On compounds with a large volume per atom in our tests, it missed measured formation enthalpies by 0.06 eV per atom and volumes by 1.7% on average. Its competing phases and elements may have used any of our builds. Put on one zero, their energies agreed within 0.13 meV per atom in nine of ten, but about one magnetic run in fifty ended in another state."}}, "run_times": {"relaxation_and_ground_state": ["The learned potential PET-MAD, first guess at the structure, which DFT may not use (62 atoms): 6 s on 4 vCPUs (AMD EPYC).", "r²SCAN+rVV10 single point, 2 runs (62 atoms): 31 s (24 k-points) and 32 s (4 k-points, spin-polarised) on 16 vCPUs (Intel Xeon).", "r²SCAN+rVV10 relaxation (62 atoms, 4 k-points, 6 steps): 42 s on 16 vCPUs (Intel Xeon).", "r²SCAN+rVV10 single point with band energies, 2 runs (62 atoms, 8 k-points): 29 s (bands at 5 k-points) and 79 s (bands at 30 k-points) on 16 vCPUs (Intel Xeon).", "Together these used 57 vCPU-minutes."]}}